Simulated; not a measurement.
{"formula": "MgNi2O4", "space_group": "Pmmn", "property": "Bader charges", "method": {"name": "r²SCAN+U (U = 2.4 eV on Ni), with Bader's analysis of the density", "program": "our DFT code", "known_error": "In our tests on over 100 crystals, our DFT code's and VASP's mean charges of an element differed by 0.01 e in the median, and by about 0.3 e at most, in perchlorates, where our DFT code's match a calculation with all the electrons."}, "notes": ["Sites are numbered by element in the order of the structure's list, and are given only where an element's atoms differ by 0.05 e or more.", "A Bader charge is not an oxidation state: in a salt it's usually smaller, and in an alloy it also counts how the atoms share the space.", "Our own script averages the atoms' charges, and gives any maximum of the density on a bond between two like atoms of a non-metal or metalloid to those atoms.", "Electrons between the atoms, as in an electride, count as an atom's unless the density has a maximum there.", "The remaining notes are on the crystal's structure and ground state.", "r²SCAN+U can choose the wrong magnetic order, or give one to a crystal that really has none."], "caution": "The crystal's structure or ground state is in some doubt; see the notes after the results.", "structure": {"origin_choice": 2, "cell": {"a": 5.713, "b": 10.029, "c": 4.875}, "sites": [["Mg", "2a", 0.25, 0.25, 0.1554], ["Mg", "2b", 0.25, 0.75, 0.5096], ["Ni", "4c", 0, 0, 0], ["Ni", "4e", 0.25, 0.0097, 0.5115], ["O", "4e", 0.25, 0.0987, 0.8541], ["O", "4e", 0.25, 0.6019, 0.2177], ["O", "8g", 0.0006, 0.1123, 0.3215]], "relaxed_in": "r²SCAN+U (U = 2.4 eV on Ni)", "starting_structure": "a calculated one from the Materials Project"}, "values": {"mean_charges_e": {"Mg": 1.77, "Ni": 1.43, "O": -1.16}, "charges_of_unlike_sites_e": {"O1": -1.07, "O2": -1.08, "O3": -1.24}, "mean_basin_volumes_Å3": {"Mg": 5.1, "Ni": 7.4, "O": 12.5}}, "ground_state": {"method": "r²SCAN+U", "program": "our DFT code", "energy_above_hull_meV_per_atom": 105, "magnetic_order": "antiferromagnetic"}, "notes_on_the_results": {"notes": ["The remaining notes are on the crystal's structure and ground state.", "Another structure of this formula, one from our own calculations in space group Imma, lies 102 meV per atom below the crystal.", "The crystal comes out as a metal with its U, which suits insulators: a U favours moments, and an order of charges or orbitals that would open a gap can be missed."]}, "run_times": {"this_property": ["Our DFT code, r²SCAN+U single point with Bader charges (28 atoms, 320 k-points, spin-polarised): 3.5 min on 16 vCPUs (Intel Xeon)."]}}